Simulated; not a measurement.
{"formula": "Na2Au2Zn", "space_group": "Immm", "property": "electric field gradients and quadrupole couplings", "method": {"name": "r²SCAN", "program": "dft", "known_error": "These runs use's own PAW data, which differ from the ground state's."}, "notes": ["The gradients are for atoms at rest. Vzz is the tensor's principal value of largest size. A coupling is the size of eQVzz/h, for the isotope's tabulated quadrupole moment Q (Stone, IAEA, INDC(NDS)-0833, 2021).", "Spin–orbit coupling is left out, which can move the gradients at and beside Au. In our tests it moved some heavy elements' by next to nothing, and Bi's in Bi₂Se₃ by over half."], "caution": "Some of these results are doubtful; see the notes after them.", "values": {"sites": {"Na": {"Vzz_1e21_V_per_m2": -0.74, "asymmetry": 0.87, "isotope": "23Na", "quadrupole_coupling_size_MHz": 1.86, "highest_NQR_line_MHz": 1.04}, "Au": {"Vzz_1e21_V_per_m2": -34.1, "asymmetry": 0.68, "Vzz_axis": "along b (towards a neighbouring Au)", "isotope": "197Au", "quadrupole_coupling_size_MHz": 451, "highest_NQR_line_MHz": 242}, "Zn": {"Vzz_1e21_V_per_m2": -8.26, "asymmetry": 0.95, "isotope": "67Zn", "quadrupole_coupling_size_MHz": 24.4, "highest_NQR_line_MHz": 6.49}}}, "structure": {"cell": {"a": 4.328, "b": 5.514, "c": 9}, "sites": [["Na", "4i", 0, 0, 0.3036], ["Au", "4g", 0, 0.2566, 0], ["Zn", "2b", 0, 0.5, 0.5]], "relaxed_in": "r²SCAN", "starting_structure": "a calculated one from the Alexandria database"}, "ground_state": {"method": "r²SCAN", "program": "dft", "energy_above_hull_meV_per_atom": 4, "magnetic_order": "none"}, "notes_on_the_results": {"notes": ["By Löwdin's projections in the DFT code, Au's d orbitals hold 9.82 electrons, and dxy + dx²−y² − (dxz + dyz)/2 − dz² is +0.07, with z along the axis of Vzz. These counts move charge from anions to cations, so they compare only between sites with like neighbours, and to about 0.03 electron. A positive imbalance makes Vzz more positive, but uneven p orbitals, which aren't counted, often outweigh it.", "The gradient at Au is less sure than the known error says. Those of linear gold(I) were 11 to 38% too small, and those of square-planar gold(III) up to 1.9 mm/s off, most of all where the measured one is near zero.", "At Na and Zn, a coarser mesh of k-points may change the gradient by up to a quarter, or by 0.04 × 10²¹ V/m² where it is small.", "Where the asymmetry is near 1, Vzz's sign and axis say little."]}, "run_times": {"this_property": ["r²SCAN single point with electric field gradients (5 atoms, 3,645 k-points): 54 s on 4 vCPUs (Intel Xeon).", "r²SCAN single point with electric field gradients on a coarser k-mesh as a check (5 atoms, 1,944 k-points): 17 s on 4 vCPUs (Intel Xeon).", "r²SCAN single point (5 atoms, 864 k-points): 32 s on 4 vCPUs (Intel Xeon).", "Together these used 6.9 vCPU-minutes."]}}